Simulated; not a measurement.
{"formula": "CuMg2GeSe4", "space_group": "I-42m", "property": "relaxed structure and formation energy", "method": {"name": "r²SCAN+rVV10", "program": "dft"}, "notes": ["A learned potential took the relaxation's first steps, and DFT finished it. No distortion of lower symmetry was looked for, except any that an order of spins or orbitals brings, so the crystal may be unstable against one.", "The hull is built from a list of measured and predicted phases of these elements, in the same method. Most of those were relaxed by a learned potential and then loosely by DFT, which in a few left the potential's cell as it was.", "In our tests the cohesive energies of 22 transition metals missed by 0.4 eV per atom on average, and a compound carries its elements' errors in proportion.", "The states at the Fermi level are averaged over about 0.1 eV.", "The formation energy is relative to fcc Cu, hcp Mg, diamond Ge and trigonal Se.", "Our list of phases has no other structure of this formula, so none was compared."], "structure": {"cell": {"a": 5.86, "c": 11.518}, "sites": [["Cu", "2a", 0, 0, 0], ["Mg", "4d", 0, 0.5, 0.25], ["Ge", "2b", 0, 0, 0.5], ["Se", "8i", 0.2389, 0.2389, 0.1191]], "relaxed_in": "r²SCAN+rVV10", "before_relaxation": {"source": "a calculated one from the Alexandria database", "space_group": "I-42m", "cell": {"a": 5.931, "c": 11.724}, "sites": [["Cu", "2a", 0, 0, 0], ["Mg", "4d", 0, 0.5, 0.25], ["Ge", "2b", 0, 0, 0.5], ["Se", "8i", 0.2385, 0.2385, 0.1196]]}}, "values": {"formation_energy_eV_per_atom": -0.749, "energy_above_hull_meV_per_atom": 132, "cohesive_energy_eV_per_atom": 3.58, "band_gap_eV": 0.0, "states_at_fermi_level_per_eV_per_atom": 0.41, "unenhanced_sommerfeld_coefficient_mJ_per_K2_per_mol_of_atoms": 0.98, "density_g_per_cm3": 4.2, "volume_Å3_per_atom": 24.72, "magnetic_order": "none", "dimensions_of_bonding": 3, "is_polar": false, "nearest_neighbours_Å": {"Cu–Se": 2.41, "Ge–Se": 2.56, "Mg–Se": 2.56}, "neighbours": {"Cu": "4 Se at 2.41 Å [CuSe₄ tetrahedron]", "Mg": "4 Se at 2.56 Å [MgSe₄ tetrahedron]", "Ge": "4 Se at 2.56 Å [GeSe₄ tetrahedron, angles 107 to 115°]", "Se": "1 Cu at 2.41 Å, 1 Ge at 2.56 Å and 2 Mg at 2.56 Å"}, "lowest_mixture_of_other_formulas": [{"formula": "MgSe", "space_group": "Fm-3m", "share_of_atoms": 0.35, "formation_energy_eV_per_atom": -1.473, "structure_is_from": "the Materials Project"}, {"formula": "Cu5Ge2Se7", "space_group": "C2", "share_of_atoms": 0.35, "formation_energy_eV_per_atom": -0.299, "structure_is_by_analogy": true}, {"formula": "Mg2GeSe4", "space_group": "Pnma", "share_of_atoms": 0.263, "formation_energy_eV_per_atom": -0.992, "structure_is_from": "the Materials Project"}, {"formula": "Ge", "share_of_atoms": 0.037}], "energy_above_that_mixture_meV_per_atom": 132}, "notes_on_the_results": {"notes": ["Through its 4 Se, Cu shares corners with 8 Mg and 4 Ge. Through its 4 Se, Mg shares corners with 4 Cu, 4 Mg (Mg–Se–Mg 108°) and 4 Ge. Through its 4 Se, Ge shares corners with 4 Cu and 8 Mg.", "No lower state came from starting with parallel spins."], "on_the_method": {"known_error": "On compounds with a large volume per atom in our tests, it missed measured formation enthalpies by 0.06 eV per atom and volumes by 1.7% on average. Its competing phases and elements may have used any of our builds. Put on one zero, their energies agreed within 0.13 meV per atom in nine of ten, but about one magnetic run in fifty ended in another state."}}, "run_times": {"relaxation_and_ground_state": ["The learned potential PET-MAD, first guess at the structure, which DFT may not use (8 atoms): 10 s on 4 vCPUs (Intel Xeon).", "r²SCAN+rVV10 single point, 5 runs (8 atoms): from 11 s (200 k-points, light settings) to 22 s (200 k-points, spin-polarised, light settings) on 4 vCPUs (AMD EPYC), summing to 88 s.", "r²SCAN+rVV10 relaxation (8 atoms, 200 k-points, 5 steps): 11 s on 16 vCPUs (AMD EPYC).", "r²SCAN+rVV10 single point with band energies (8 atoms, 245 k-points, bands at 105 k-points): 11 s on 16 vCPUs (AMD EPYC).", "Together these used 12 vCPU-minutes."]}}